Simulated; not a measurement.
{"formula": "Bi2CrO6", "space_group": "Aea2", "property": "Pockels effect", "method": {"name": "r²SCAN perturbation theory for χ⁽²⁾, the Raman tensors, the Born charges and the vibrations at Γ, in a clamped cell at 0 K and at low optical frequency", "program": "The DFT code, with our own scripts for combining those by Veithen, Gonze and Ghosez's formula", "known_error": "In our tests on ten bulk crystals with gaps over 1.5 eV in r²SCAN, a main entry was typically 16% from the measured one and 0.6 to 1.3 times it, but three or four times off against films of AlN and GaN, and other entries were rougher."}, "notes": ["r is in Voigt's notation, with x, y and z along a, b and c. Symmetry gives the entries that aren't listed, and all change sign in the inverted crystal.", "Each largest value is over all polarisations of the light and directions of the field. The field's sense, which isn't given, is the one that makes r positive, and its parts' signs follow that.", "A field E changes the refractive index n by −n³rE/2.", "Where a cation has a lone pair, as Pb, Bi and Sn can, r²SCAN can greatly overstate the polar distortion, as it did in PbTiO₃ and Sn₂P₂S₆.", "The tests that give the known error had no compound of Bi.", "The values leave out spin–orbit coupling.", "The remaining notes are on the crystal's structure and ground state.", "The gap in r²SCAN is typically 20 to 30% too narrow, by our tests."], "structure": {"cell": {"a": 5.766, "b": 15.079, "c": 5.73}, "sites": [["Bi", "8b", 0.0161, 0.1693, 0], ["Cr", "4a", 0, 0, 0.5092], ["O", "8b", 0.1426, 0.0769, 0.6622], ["O", "8b", 0.1708, 0.4399, 0.8475], ["O", "8b", 0.2296, 0.248, 0.2776]], "relaxed_in": "r²SCAN", "starting_structure": "a guess, made by putting other elements into another crystal's structure, and relaxing or resizing it with learned potentials"}, "values": {"largest_r_pm_per_V": 19.1, "largest_n3r_pm_per_V": 295, "largest_n3r_over_the_permittivity_along_the_field_pm_per_V": 3.49, "of_the_largest_r": {"light_polarised": "at θ = 34° from z and φ = 0° from x", "field": "at θ = 40° from z and φ = 0° from x", "electrons_part_pm_per_V": 0.48, "ions_part_pm_per_V": 18.7, "clamped_permittivity_along_the_field": 87.7, "vibrations_that_give_most": [{"frequency_cm-1": 39, "part_pm_per_V": 5.41, "kinetic_energy": "76% on Bi and 23% on O"}, {"frequency_cm-1": 44, "part_pm_per_V": 3.66, "kinetic_energy": "53% on O and 46% on Bi"}, {"frequency_cm-1": 76, "part_pm_per_V": 3.25, "kinetic_energy": "81% on O and 11% on Bi"}]}, "of_the_largest_n3r_over_the_permittivity": {"light_polarised": "at θ = 27° from z and φ = 3° from x", "field": "at θ = 35° from z and φ = 49° from x", "refractive_index": 2.489, "r_pm_per_V": 16.8, "electrons_part_pm_per_V": 0.59, "ions_part_pm_per_V": 16.2, "clamped_permittivity_along_the_field": 74.4, "vibrations_that_give_most": [{"frequency_cm-1": 39, "part_pm_per_V": 5.95, "kinetic_energy": "76% on Bi and 23% on O"}, {"frequency_cm-1": 76, "part_pm_per_V": 4.14, "kinetic_energy": "81% on O and 11% on Bi"}]}, "r_pm_per_V": {"r33": -17.6, "r51": -13.3, "r13": -8.26, "r23": -3.76, "r42": -0.74}, "electrons_parts_pm_per_V": {"r33": -0.87, "r51": -0.02, "r13": -0.02, "r23": -0.64, "r42": -0.7}, "ions_parts_pm_per_V": {"r33": -16.7, "r51": -13.2, "r13": -8.24, "r23": -3.12, "r42": -0.04}, "refractive_indices_for_light_polarised": {"along a": 2.487, "along b": 2.602, "along c": 2.49}}, "ground_state": {"method": "r²SCAN", "program": "dft", "energy_above_hull_meV_per_atom": 24, "magnetic_order": "none"}, "notes_on_the_results": {"notes": ["The electrons' response keeps r²SCAN's own gap, which is about 1.9 eV on its k-mesh, though a mesh can miss the band edges. The cell is clamped, as above its acoustic resonances, so the part that a piezoelectric strain adds is left out.", "An assumed error of 0.06 eV/Å² in the force constants could change the largest r by about 3.42 pm/V.", "The product n³r is largest for about the same light and field as r.", "An assumed error of 0.06 eV/Å² in the force constants could change the r in the largest n³r over the permittivity by about 2.86 pm/V."]}, "run_times": {"this_property": ["r²SCAN DFPT Raman tensors and χ⁽²⁾ with their ground state (18 atoms, 4×4×4 k-mesh, further k-points of its own for the field's response): 4.2 min on 16 vCPUs (Intel Xeon).", "r²SCAN DFPT Γ-point phonons, permittivity and Born charges with their ground state (18 atoms, 75 k-points, further k-points of its own for the field's response): 87 s on 16 vCPUs (Intel Xeon).", "r²SCAN DFPT Γ-point phonons with their ground state (18 atoms, 240 k-points): 3.0 min on 16 vCPUs (Intel Xeon).", "Together these used 2.3 vCPU-hours."]}}